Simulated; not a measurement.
{"formula": "Cr2TiS4", "space_group": "Cm", "property": "band gap", "method": {"name": "HSE06, without phonons or spin–orbit coupling", "program": "dft", "known_error": "In our tests on 44 magnetic insulators of 3d metals, HSE06 missed the measured gap, mostly an edge of absorption, by 0.7 eV on average, and was usually too wide."}, "notes": ["Whether the gap is direct is judged in the zone of the magnetic cell, which is twice as large as the crystal's primitive cell and folds its bands.", "HSE06 can open a false gap in a magnetic chalcogenide, pnictide or intermetallic compound of V, Cr, Fe, Co or Ni that is really a metal, or make a real gap far too wide: in one of our tests three times the measured one.", "The remaining notes are on the crystal's structure and ground state.", "r²SCAN can choose the wrong magnetic order, or give one to a crystal that really has none."], "caution": "The crystal's structure or ground state is in some doubt; see the notes after the results.", "values": {"band_gap_eV": 0.55, "gap_type": "indirect", "least_direct_gap_eV": 0.65}, "structure": {"cell": {"a": 12.851, "b": 3.465, "c": 5.984, "beta": 116.51}, "sites": [["Cr", "2a", 0, 0, 0], ["Cr", "2a", 0.26, 0, 0.2762], ["Ti", "2a", 0.5201, 0, 0.5558], ["S", "2a", 0.1367, 0, 0.8288], ["S", "2a", 0.3824, 0, 0.7342], ["S", "2a", 0.6244, 0, 0.2954], ["S", "2a", 0.892, 0, 0.2481]], "relaxed_in": "r²SCAN", "starting_structure": "a calculated one from the Materials Project"}, "ground_state": {"method": "r²SCAN", "program": "dft", "energy_above_hull_meV_per_atom": 21, "band_gap_eV": 0.1, "magnetic_order": "antiferromagnetic"}, "notes_on_the_results": {"notes": ["The remaining notes are on the crystal's structure and ground state.", "Another structure of this formula, one from the Materials Project in space group C2/m, lies 10 meV per atom below the crystal.", "Calculated moments can open a gap as narrow as this crystal's in one that is really a metal, as r²SCAN's do in TaSe₂, though a real gap may also be wider."]}, "run_times": {"this_property": ["HSE06 single point with band energies, 5 runs (14 atoms, 30 k-points, spin-polarised): from 36 s (bands at 9 k-points) to 70 s (bands at 12 k-points) on 16 vCPUs (AMD EPYC), summing to 4.5 min.", "PBEsol+U single point, 5 runs (14 atoms, 18 k-points, spin-polarised): 12 to 17 s each on 4 vCPUs (AMD EPYC), summing to 74 s.", "PBEsol+U search for the lowest filling of the orbitals (14 atoms, 18 k-points, spin-polarised, light settings): 5.8 min on 4 vCPUs (AMD EPYC).", "PBEsol+U single point (14 atoms, 18 k-points, spin-polarised): 22 s on 4 vCPUs (AMD EPYC).", "Together these used 1.7 vCPU-hours."]}}